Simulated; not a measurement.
{"formula": "PbFe2O(BO3)2", "space_group": "R32", "property": "refractive index and optical absorption", "method": {"name": "r²SCAN+U by independent particles, moved to HSE06's gap, without excitons, local fields, phonons or spin–orbit coupling", "program": "dft", "known_error": "We have no test on magnets, and in our tests on 54 other crystals with direct gaps over 1.2 eV, it missed the refractive index measured below the gap by 3% on average."}, "notes": ["In a magnet one shift for all transitions is crude, and those within an ion's own shell, which colour many such crystals, are missing. Its magnetic order, with its orbitals, has less symmetry than the given structure, and so adds to any difference between polarisations. Domains, or warmth, would average that part out. If p, d or f levels of Pb form a band edge, spin–orbit coupling mixes them, which can brighten a weak or forbidden transition, though not one that parity forbids.", "Spin–orbit coupling, which is left out, narrows the band gap by an estimated 0.09 eV, and may move the onsets by as much.", "The onsets share the error of HSE06's gap. In our tests on 44 magnetic insulators of 3d metals, HSE06 missed the measured gap, mostly an edge of absorption, by 0.7 eV on average, and was usually too wide.", "The remaining notes are on the crystal's structure and ground state.", "In our tests on oxides, the gap in r²SCAN with a U missed measured ones by 0.5 eV on average, and was about as often too wide as too narrow.", "r²SCAN+U can choose the wrong magnetic order, or give one to a crystal that really has none."], "caution": "Some of these results are doubtful; see the notes after them.", "structure": {"cell": {"a": 5.052, "c": 25.03}, "sites": [["Pb", "3a", 0, 0, 0], ["Fe", "6c", 0, 0, 0.4291], ["B", "6c", 0, 0, 0.2673], ["O", "3b", 0, 0, 0.5], ["O", "18f", 0.0388, 0.289, 0.2689]], "relaxed_in": "r²SCAN+U (U = 2.5 eV on Fe)", "starting_structure": "a calculated one from the Alexandria database"}, "values": {"refractive_index_at_long_wavelengths": 1.8, "electronic_permittivity": 3.26, "refractive_index_at_589_nm": 1.85, "refractive_index_at_589_nm_by_polarisation": {"across c": 1.82, "along c": 1.92}, "birefringence_at_long_wavelengths": 0.075, "birefringence_at_589_nm": 0.093, "abbe_number": 22, "onset_of_direct_absorption_at_1_per_μm_eV": 4.11, "onset_above_band_gap_eV": 0.03, "onset_of_direct_absorption_at_10_per_μm_eV": 4.66, "direct_absorption_at_589_nm_per_μm": 0, "efficiency_of_an_ideal_solar_cell_0.5_μm_thick_by_direct_absorption_percent": 0.0}, "ground_state": {"method": "r²SCAN+U", "program": "dft", "energy_above_hull_meV_per_atom": 77, "magnetic_order": "antiferromagnetic"}, "notes_on_the_results": {"notes": ["Every transition is moved up by 1.00 eV, which makes the least direct gap 4.10 eV, as in HSE06. The band gap in HSE06 is 4.07 eV, and without phonons nothing is absorbed between the two.", "The transition across r²SCAN+U's least direct gap is weak: its Kane energy 2|p|²/m is 0.02 eV, as a mean over polarisations (0.02 across c and 0.01 along c). That is summed over the 2 transitions within about 0.03 eV of the lowest. The first transition at that point whose mean Kane energy is 1 eV or more lies 1.74 eV higher.", "The polarisations' onsets lie close together: their spread, from where one reaches 1 per μm to where all do, is 0.02 eV.", "Up to 11 eV, the mean ε₂, smoothed by 0.1 eV, has 5 peaks, of which the lowest in energy and the most prominent are 2.8 at 5.3 eV, 4.2 at 6.0 eV, 3.2 at 6.9 eV and 2.7 at 10.0 eV.", "The order of its spins splits polarisations that the given structure makes alike, so the spread of the onsets is unsure, and the birefringence may owe something to that order.", "The remaining notes are on the crystal's structure and ground state.", "In its magnetic order, a distortion shifts atoms by up to 0.02 Å, which is averaged out in the structure that is given."]}, "run_times": {"this_property": ["HSE06 single point with band energies (24 atoms, 16 k-points, bands at 8 k-points, spin-polarised): 67 s on 16 vCPUs (AMD EPYC).", "r²SCAN+U single point with independent-particle optics (24 atoms, 120 k-points, 60-point k-mesh for the optics, 191 bands, k·p interpolation between the k-points, spin-polarised): 2.2 min on 16 vCPUs (Intel Xeon).", "r²SCAN+U single point with independent-particle optics (24 atoms, 120 k-points, 1 k-point for the optics, 60 empty bands, spin-polarised): 30 s on 16 vCPUs (AMD EPYC).", "Together these used 61 vCPU-minutes."]}}